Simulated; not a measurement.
{"formula": "Cs2NaUCl6", "space_group": "Fm-3m", "property": "magnetic ground state among collinear orders", "method": {"name": "r²SCAN+U (U = 1 eV on uranium)", "program": "dft", "known_error": "On oxides and halides of Ce and uranium we have tested it on only two measured magnets, which are too few to give its error."}, "notes": ["The moments are spins alone, and a site's is that within a sphere whose radius is about 0.4 of its atom's shortest bond.", "The values with spin–orbit coupling rest on a further run, with no atom moved and the spins started along c. All the others leave it out.", "The moments on uranium are the spins alone, without the orbital moment, which opposes the spin and is usually as large or larger. The real moments on uranium, and their order, may be quite different, or they may vanish.", "In our tests on UO₂, CeO₂ and CeF₃, the gap in r²SCAN+U was about 1 to 3 eV too narrow (against the measured gaps in Chen and Kaltsoyannis, J. Phys. Chem. C 126, 11426, 2022; Lukens et al., Chemical Science, 2023; and Itoh et al., Journal of Luminescence, 2009).", "With spin–orbit coupling a gap in r²SCAN+U is usually too narrow, so it needn't be nearer the real one than the gap without."], "caution": "Some of these results are doubtful; see the notes after them.", "values": {"magnetic_order": "ferromagnetic", "kind_of_order_is_decided_in_this_method": false, "net_moment_μB_per_formula_unit": 3.0, "magnetisation_T": 0.11, "site_moments_μB": {"U": 2.71}, "with_spin_orbit": {"sizes_of_spin_moments_μB": {"U": 2.6}, "net_spin_moment_μB_per_formula_unit": 2.9}, "without_it_on_the_same_k_points": {"sizes_of_spin_moments_μB": {"U": 2.71}, "net_spin_moment_μB_per_formula_unit": 3.0}, "list_of_orders": [{"order": "parallel spins", "energy_meV_per_magnetic_atom": 0}, {"order": "spins opposed in half of the U–U pairs at 7.76 Å", "energy_meV_per_magnetic_atom": 0.1}, {"order": "spins opposed in 2/3 of the U–U pairs at 7.76 Å", "energy_meV_per_magnetic_atom": 0.1}, {"order": "no moments", "energy_meV_per_magnetic_atom": 2790}]}, "structure": {"cell": {"a": 10.972}, "sites": [["Cs", "8c", 0.25, 0.25, 0.25], ["Na", "4a", 0, 0, 0], ["U", "4b", 0.5, 0.5, 0.5], ["Cl", "24e", 0.2495, 0, 0]], "relaxed_in": "r²SCAN+U (U = 1 eV on uranium)", "starting_structure": "a calculated one from the Materials Project"}, "ground_state": {"method": "r²SCAN+U", "program": "dft", "energy_above_hull_meV_per_atom": 0}, "notes_on_the_results": {"notes": ["By their coarse meshes of k-points, the list's energies can be several meV off.", "The magnetic order is undecided, since the lowest states are too close to rank with confidence. One of them has opposed spins and no net moment, and the values are for another. The spins lie 7.8 Å or more apart and hardly couple, so they would be paramagnetic at all but the lowest temperatures.", "This is the lowest state found from four collinear starts. The list's distances and energies, per U, are from rougher runs with fewer k-points, on the structure relaxed from parallel spins. With the full k-points, and relaxed only where that promised a gain, the best other state lies within 0.1 meV per U of it. The gap depends on the order: in r²SCAN+U and on the same k-points, another state, with opposed spins and no net moment, has a gap that is 0.11 eV wider. In the list, the state at +2790 is a metal.", "The electrons with a U may settle in several states, and this is the lowest that a search found in this cell."]}}